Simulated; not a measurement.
{"formula": "InZrSeS", "space_group": "R3m", "property": "optical response and colour of a metal", "method": {"name": "r²SCAN", "program": "dft", "known_error": "In our tests on 21 metals, its reflectance near 633 nm missed the measured one by 4 percentage points in the median, but by 19 to 28 in copper, TiN and AuAl₂, and in an earlier test by 38 in VN."}, "notes": ["The spectrum is that of independent particles, without local fields or spin–orbit coupling. The free electrons' damping isn't calculated, but taken as 0.1 eV. The transitions between bands are smeared by 0.1 eV, and their lifetimes, which would smooth peaks and dips, are left out.", "A reflectance is a flat surface's at normal incidence, and the colour is that of its mirror reflection in daylight. They and ε are means over polarisations. The film is free-standing and has that mean ε, and the sunlight is AM1.5G. The sphere is far smaller than the wavelength, and a value for a range is a mean over photon energy. The dip is the lowest clear local minimum from 390 to 750 nm, and its place is only rough.", "The lowest plasmon is taken as the first energy at which ε₁ rises through zero with an ε₂ under 2, or under 5 if that zero is sharp. The strongest peak of energy loss can lie far higher."], "structure": {"cell": {"a": 3.658, "c": 25.557}, "sites": [["In", "3a", 0, 0, 0], ["Zr", "3a", 0, 0, 0.1583], ["Se", "3a", 0, 0, 0.557], ["S", "3a", 0, 0, 0.7664]], "relaxed_in": "r²SCAN", "starting_structure": "a calculated one from the Alexandria database"}, "values": {"unscreened_plasma_energy_of_free_electrons_eV": 3.5, "least_unscreened_plasma_energy_over_polarisations_eV": 1.81, "polarisation_of_plasmon_and_onset": "across c", "lowest_plasmon_eV": 1.7, "interband_onset_eV": null, "width_of_clear_window_above_plasmon_eV": 0.0, "reflectance_percent": {"450 nm": 38, "550 nm": 39, "633 nm": 29, "650 nm": 26}, "permittivity_at_633_nm": {"ε1": 9.4, "ε2": 4.1}, "dip_in_reflectance": {"wavelength_nm": 700, "reflectance_percent": 17}, "interband_ε2": {"0.5 eV": 20, "0.75 eV": 24, "1 eV": 22, "1.25 eV": 10, "1.5 eV": 3.0, "2 eV": 5.1, "3 eV": 7.6, "5 eV": 9.8}, "colour_CIELAB": {"L*": 68, "a*": -8, "b*": -1, "C*": 8}, "sunlight_absorbed_by_an_opaque_piece_percent": 56, "daylight_through_a_10_nm_film_percent": 40, "width_of_hyperbolic_range_eV": 0.2, "absorption_of_a_small_sphere_in_water_um2_per_um3": {"400 to 700 nm": 15, "700 to 1350 nm": 13}, "mean_interband_ε2_from_800_to_2500_nm": 16}, "ground_state": {"method": "r²SCAN", "program": "dft", "energy_above_hull_meV_per_atom": 80, "magnetic_order": "none"}, "notes_on_the_results": {"notes": ["The free electrons' plasma energy is 3.50 eV (4.1 across c and 1.8 along c). The plasmon is given for light polarised across c, where the crystal conducts best. With the transitions between bands, the lowest plasmon lies at 1.70 eV, where that polarisation's ε₁ rises through zero and ε₂, with the free electrons' part, is 2.6. With such a loss a zero counts only if its width is under a fifth of its energy, and this one's width is 0.18 eV, which depends on the assumed damping. By axis, the lowest plasmons are: 1.70 eV across c and none under 8 eV (a zero at 0.30 eV is too damped) along c.", "Up to 8 eV, the mean ε₂ of the transitions between bands has local peaks of 25 at 0.8 eV, 11 at 2.3 eV and 11 at 5.2 eV. For light polarised across c, the ε₂ of the transitions between bands is already over 1 at 0.3 eV, the lowest energy that is looked at, so no onset is given. It is over 1 at the plasmon, so no clear window, in which it would stay under 1, opens there.", "At 633 nm, depending on the polarisation, it reflects 28% across c and 32% along c, a contrast of 5 points by the unrounded values.", "Between 0.5 and 5 eV, a small sphere of it in water absorbs with its most prominent peak at 1.60 eV, where its cross-section for each volume is 35 μm² per μm³ and ε is −2.9 + 3.2i for the polarisation that absorbs most. The sphere's plasmon needs ε₁ near −3.5 and a small ε₂.", "From 1.38 eV to 1.58 eV the crystal is hyperbolic: ε₁ is negative for one polarisation and positive for another, and in both larger in size than ε₂. The loss matters least at 1.41 eV, where ε is −9.3 + 6.1i across c and 3.3 + 2.1i along c. Its lower end is set by the positive ε₁, and just beyond it ε is 2.5 + 2.7i along c. Its upper end is set by the negative ε₁, and just beyond it ε is −3.2 + 3.3i across c."]}, "run_times": {"this_property": ["r²SCAN single point with independent-particle optics (4 atoms, 722 k-points, 361-point k-mesh for the optics, 59 bands, k·p interpolation between the k-points): 34 s on 4 vCPUs (AMD EPYC)."]}}